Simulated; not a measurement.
{"formula": "CaYNi2Ge4", "space_group": "Amm2", "property": "plasma frequency and Fermi velocity", "method": {"name": "r²SCAN", "program": "The DFT code and BoltzTraP2 26.3.1", "known_error": "In our tests on 28 metals, its plasma frequencies missed the measured ones by 13% in the median and were mostly too high, most of all in the magnets Fe and FeSn, at 1.7 and 2.6 times the measured."}, "notes": ["BoltzTraP2 interpolated the bands from 600 irreducible k-points. The sums over the Fermi surface are at 300 K, without spin–orbit coupling. The plasma frequency is Drude's, unscreened. All electrons are taken to have one mean free path λ, which isn't calculated. Correlations that make electrons heavier are left out."], "structure": {"cell": {"a": 4.069, "b": 4.142, "c": 16.973}, "sites": [["Ca", "2a", 0, 0, 0], ["Y", "2b", 0.5, 0, 0.2183], ["Ni", "2a", 0, 0, 0.7843], ["Ni", "2b", 0.5, 0, 0.4271], ["Ge", "2a", 0, 0, 0.3573], ["Ge", "2a", 0, 0, 0.6501], ["Ge", "2b", 0.5, 0, 0.5643], ["Ge", "2b", 0.5, 0, 0.8565]], "relaxed_in": "r²SCAN", "starting_structure": "a calculated one from the Open Quantum Materials Database"}, "values": {"plasma_frequency_eV": 4.77, "rms_fermi_velocity_1e5_m_per_s": 6.74, "resistivity_times_mean_free_path_1e-16_ohm_m2": 15.0, "lowest_plasma_frequency_eV": 3.55, "highest_plasma_frequency_eV": 5.49, "resistivity_times_mean_free_path_along_best_axis_1e-16_ohm_m2": 11.1, "resistivity_times_mean_free_path_along_worst_axis_1e-16_ohm_m2": 27.6}, "ground_state": {"method": "r²SCAN", "program": "dft", "energy_above_hull_meV_per_atom": 0, "magnetic_order": "none"}, "notes_on_the_results": {"notes": ["The plasma frequency is 5.49 eV along a, 5.05 along b and 3.55 along c, with a root mean square of 4.77. On their own k-mesh, these sums have 0.34 states per eV and atom at the Fermi level.", "The resistivity times λ is 11.1 × 10⁻¹⁶ Ω m² along a, 13.6 along b and 27.6 along c, with a harmonic mean of 15.0."]}, "run_times": {"this_property": ["r²SCAN single point with band energies (8 atoms, 320 k-points, bands at 102 k-points): 29 s on 4 vCPUs (AMD EPYC).", "r²SCAN single point with band energies, 4 runs (8 atoms, 320 k-points): from 17 s (bands at 246 k-points) to 23 s (bands at 320 k-points) on 16 vCPUs (AMD EPYC), summing to 76 s.", "BoltzTraP2, band interpolation and Boltzmann transport, 3 runs (8 atoms, 4 bands): from 6 s (102 irreducible k-points) to 7 s (600 irreducible k-points) on 4 vCPUs (AMD EPYC), summing to 19 s.", "Together these used 23 vCPU-minutes."]}}